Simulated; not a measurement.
{"formula": "BaIn2SnBr6", "space_group": "R3", "property": "relaxed structure and formation energy", "method": {"name": "r²SCAN+rVV10", "program": "dft"}, "notes": ["A learned potential took the relaxation's first steps, and DFT finished it. No distortion of lower symmetry was looked for, except any that an order of spins or orbitals brings, so the crystal may be unstable against one.", "The values with spin–orbit coupling rest on a further run, with no atom moved. All the others leave it out.", "The hull is built from a list of measured and predicted phases of these elements, in the same method. Most of those were relaxed by a learned potential and then loosely by DFT, which in a few left the potential's cell as it was.", "A label such as In1 counts that element's sites, in the structure's order.", "The formation energy is relative to bcc Ba, fcc In, grey Sn and solid Br₂.", "Our list of phases has no other structure of this formula, so none was compared.", "The gap of a halide in r²SCAN+rVV10 is typically 25 to 35% too narrow, by our tests."], "caution": "Some of these results are doubtful; see the notes after them.", "structure": {"cell": {"a": 8.556, "c": 16.397}, "sites": [["Ba", "3a", 0, 0, 0], ["In", "3a", 0, 0, 0.2652], ["In", "3a", 0, 0, 0.7659], ["Sn", "3a", 0, 0, 0.5161], ["Br", "9b", 0.0529, 0.4053, 0.8032], ["Br", "9b", 0.0169, 0.7574, 0.6318]], "relaxed_in": "r²SCAN+rVV10", "before_relaxation": {"source": "a calculated one from the Alexandria database", "space_group": "R3", "cell": {"a": 8.237, "c": 21.11}, "sites": [["Ba", "3a", 0, 0, 0], ["In", "3a", 0, 0, 0.2051], ["In", "3a", 0, 0, 0.7093], ["Sn", "3a", 0, 0, 0.5047], ["Br", "9b", 0.0128, 0.3871, 0.767], ["Br", "9b", 0.0255, 0.7344, 0.5959]]}}, "values": {"formation_energy_eV_per_atom": -1.228, "energy_above_hull_meV_per_atom": 91, "cohesive_energy_eV_per_atom": 3.22, "band_gap_eV": 2.54, "gap_is_direct": true, "least_direct_gap_eV": 2.54, "density_g_per_cm3": 4.62, "volume_Å3_per_atom": 34.65, "magnetic_order": "none", "formation_energy_with_spin_orbit_eV_per_atom": -1.219, "band_gap_with_spin_orbit_eV": 2.5, "least_direct_gap_with_spin_orbit_eV": 2.5, "dimensions_of_bonding": 3, "is_polar": true, "nearest_neighbours_Å": {"Sn–Br": 2.87, "In–Br": 3.08, "Ba–Br": 3.22}, "neighbours": {"Ba": "6 Br (3 at 3.22 and 3 at 3.23 Å) and 1 In at 3.84 Å", "In1": "6 Br (3 at 3.14 and 3 at 3.40 Å)", "In2": "6 Br (3 at 3.08 and 3 at 3.32 Å) and 1 Ba at 3.84 Å", "Sn": "6 Br (3 at 2.87 and 3 at 3.14 Å)", "Br1": "1 Sn at 3.14 Å, 2 In at 3.14 and 3.32 Å and 1 Ba at 3.23 Å", "Br2": "1 Sn at 2.87 Å, 2 In at 3.08 and 3.40 Å and 1 Ba at 3.22 Å"}, "lowest_mixture_of_other_formulas": [{"formula": "InBr3", "space_group": "C2/m", "share_of_atoms": 0.333, "formation_energy_eV_per_atom": -1.007, "structure_is_from": "the Materials Project"}, {"formula": "BaBr2", "space_group": "Pnma", "share_of_atoms": 0.3, "formation_energy_eV_per_atom": -2.556, "structure_is_from": "the Materials Project"}, {"formula": "In7Br9", "space_group": "Pa-3", "share_of_atoms": 0.267, "formation_energy_eV_per_atom": -0.812, "structure_is_from": "the Materials Project"}, {"formula": "Sn", "share_of_atoms": 0.1}], "energy_above_that_mixture_meV_per_atom": 91}, "notes_on_the_results": {"notes": ["The crystal's relaxation moved far from the starting structure.", "Through its 6 Br, Ba shares a face with 1 In, edges with 3 In, and corners with 3 In and 6 Sn. Through its 6 Br, In1 shares a face with 1 Ba, edges with 3 Sn, and corners with 3 Ba and 6 In (In–Br–In 121 to 122°). Through its 6 Br, In2 shares a face with 1 Sn, edges with 3 Ba, and corners with 6 In (In–Br–In 121 to 122°) and 3 Sn. Through its 6 Br, Sn shares a face with 1 In, edges with 3 In, and corners with 6 Ba and 3 In.", "No moments survive from a start with parallel spins.", "The band gap is direct, at the zone-boundary point k = (0, 0, 1.5). Here k is in the reciprocal axes of the conventional cell."], "on_the_method": {"known_error": "On compounds with a large volume per atom in our tests, it missed measured formation enthalpies by 0.06 eV per atom and volumes by 1.7% on average. Its competing phases and elements may have used any of our builds. Put on one zero, their energies agreed within 0.13 meV per atom in nine of ten, but about one magnetic run in fifty ended in another state."}}, "run_times": {"relaxation_and_ground_state": ["The learned potential PET-MAD, first guess at the structure, which DFT may not use (10 atoms): 20 s on 4 vCPUs (Intel Xeon).", "r²SCAN+rVV10 single point, 2 runs (10 atoms, 3×3×3 k-mesh): 9 s and 14 s (spin-polarised) on 4 vCPUs (Intel Xeon).", "r²SCAN+rVV10 relaxation, 2 runs (10 atoms, 3×3×3 k-mesh): 13 s (2 steps) and 37 s (10 steps) on 4 vCPUs (Intel Xeon).", "r²SCAN+rVV10 relaxation (10 atoms, 5×5×5 k-mesh, 2 steps): 13 s on 16 vCPUs (Intel Xeon).", "r²SCAN+rVV10 single point with band energies (10 atoms, 3×3×3 k-mesh, bands at 48 k-points): 15 s on 16 vCPUs (Intel Xeon).", "r²SCAN+rVV10 single point with band energies (10 atoms, 3×3×3 k-mesh, bands at 3 k-points): 10 s on 4 vCPUs (Intel Xeon).", "r²SCAN+rVV10+SOC single point with band energies (10 atoms, 3×3×3 k-mesh, bands at 6 k-points): 14 s on 16 vCPUs (Intel Xeon).", "Together these used 18 vCPU-minutes."]}}